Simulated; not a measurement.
{"material": "amorphous SiO₂/largely crystalline HfO₂ with an oxide layer of 50% Na and 50% Zr", "family": "dipole layers between amorphous silica and largely crystalline hafnia", "design": {"dopant": "Zr", "codopant": "Na", "share": 50}, "added_cations_1e14_per_cm2": {"Na": 3.63, "Zr": 3.63}, "method": "Learned potentials made this structure. NEP89 quenched the two films, and PET-MAD relaxed them, and then, with every mass set to 25 u, melted the middle of the stack at 5000 K, held it at 3200 K for 4.5 ps, cooled it to 1400 K in 9 ps and then to 100 K, and relaxed it. r²SCAN at 500 eV (PAW, Γ point, dipole correction) then relaxed it for up to 12 steps, towards 0.12 eV/Å. Atoms tagged 0 stayed where the potentials put them, and those tagged 2 moved as one body. The undoped stacks' and crystalline oxides' values were calculated beforehand in the DFT code, with the same PAW files. A threshold shift is the vacuum step of a blank, which is the same stack with a layer of HfO₂, less this stack's.", "check_against_measurements": "This method missed its check: for six elements, differences between mean shifts were 0.32 V off, where 0.25 was allowed and predicting no change gives 0.44. That supports a large change's direction, and not its size. The other quantities are unchecked. No measured shift was compared for Na. No measured shift was compared for Zr.", "limits": "There is no silicon channel, gate metal or fixed charge, and the layer was put at the interface by hand. The potentials have no explicit long-range electrostatics. PET-MAD's energies favour large dipoles more than r²SCAN's do, so it probably exaggerates differences between layers. The slab's free faces can set its gap. The melt's height is fixed by an assumed volume for each oxide, which the added thickness mostly repeats.", "note": "This is one small glass. Its step scatters from glass to glass by 0.6 to 1.2 V, depending on the layer, so only the mean of many is a prediction. A state's shares are as the DFT code divides it among the atoms, and another division would give other shares.", "zero_of_the_shifts": "The blank only adds HfO₂ to HfO₂, which should shift nothing, yet its vacuum step lies 0.26 ± 0.05 V from that of the stack with no layer, for an unknown cause. So the zero of these shifts is unsure by about that much, and those from the blank were mostly more negative than the measured ones.", "threshold_shift_of_all_cells_V": {"mean": -0.966, "standard_error": 0.083, "cells": 127, "mean_from_the_stack_with_no_layer": -0.701}, "r2SCAN": {"vacuum_step_hafnia_less_silica_eV": 0.355, "slab_gap_eV": 3.496, "highest_filled_state_shares": {"O": 0.95, "Si": 0.0, "Hf": 0.05, "Zr": 0.0, "Na": 0.0}, "lowest_empty_state_shares": {"O": 0.6, "Si": 0.33, "Hf": 0.0, "Zr": 0.01, "Na": 0.06}, "threshold_shift_V": -1.875, "largest_force_left_eV_per_angstrom": 0.099, "dopants": {"Na": {"effective_coordination_number": 4.47, "oxygen_bond_angstrom": 2.414, "share_of_its_oxygens_on_Si": 0.67, "share_of_its_oxygens_on_Hf": 0.5}, "Zr": {"effective_coordination_number": 4.65, "oxygen_bond_angstrom": 2.038, "share_of_its_oxygens_on_Si": 0.44, "share_of_its_oxygens_on_Hf": 0.44}}, "Si_O_Si_bridges": 42, "oxygens_on_one_Si": 12, "O_O_bonds": 0}, "structure_from_the_learned_potentials": {"cell_angstrom": [10.5, 10.5, 29.0], "elements": "O Si O Si O O O Si O O Si Si O O Si Si O Si O Si O O O O O O Si O O Si Si O Si O O O O O O O O O Si O Si Si Si Si O O O O O O O O Si Si O O O O Si Si O O Si O O O O Si O O Hf O Hf O O O O O O O Hf Hf O Hf O O O O O O O O O O O Hf O Hf O O O Hf Hf O Hf O Hf O O O O Hf O O O O O Hf Hf Hf O Hf O Hf O O O O O Hf Hf O Hf Hf Hf O Hf O Hf O O O O O Zr Na Zr O Na O O Zr O O Zr Na Na O", "tags": "100110101110011100010110001110011100100000011001011110001000101100111110121121111111111222122111222222212111222122212121222111112221211222211122111111111111111111", "positions_angstrom": [[5.392, 2.394, 15.05], [8.084, 5.656, 6.814], [2.458, 1.23, 8.01], [1.777, 3.625, 13.325], [3.743, 5.822, 10.072], [4.621, 7.228, 5.719], [2.454, 3.227, 10.032], [8.967, 0.831, 7.398], [2.739, 8.979, 12.999], [6.079, 8.005, 10.73], [3.266, 4.45, 10.836], [7.81, 8.662, 7.015], [7.625, 8.585, 8.648], [8.475, 7.118, 10.658], [1.438, 9.107, 12.064], [6.604, 9.228, 9.764], [8.011, 5.58, 8.442], [2.859, 3.557, 5.981], [8.404, 7.239, 6.487], [7.475, 7.134, 16.311], [5.014, 1.647, 7.456], [8.441, 8.44, 15.939], [0.594, 2.566, 13.068], [6.356, 9.006, 6.383], [0.539, 3.223, 8.178], [4.599, 8.04, 8.182], [5.725, 2.69, 11.443], [8.948, 4.674, 10.75], [7.011, 5.97, 12.349], [5.016, 5.669, 6.133], [3.93, 6.607, 8.608], [5.147, 1.623, 12.511], [1.239, 7.417, 9.501], [2.184, 4.675, 12.047], [9.648, 1.973, 6.449], [4.716, 5.544, 7.71], [9.022, 3.239, 15.703], [10.43, 6.488, 9.166], [6.643, 5.344, 6.049], [5.637, 10.237, 8.972], [2.336, 6.854, 8.366], [2.965, 3.714, 7.592], [6.07, 1.26, 8.603], [7.102, 3.337, 12.038], [7.285, 7.43, 11.694], [10.417, 3.417, 6.659], [4.815, 8.59, 6.653], [8.385, 9.996, 11.854], [9.85, 0.458, 8.692], [7.182, 10.333, 10.81], [7.818, 8.646, 12.657], [3.222, 3.029, 13.69], [1.518, 7.643, 11.139], [3.967, 4.629, 5.386], [7.546, 1.38, 7.956], [0.984, 8.976, 9.258], [4.323, 1.88, 13.928], [3.644, 0.997, 6.868], [3.87, 9.921, 6.438], [9.304, 4.615, 6.429], [4.657, 3.894, 11.385], [1.226, 3.705, 5.677], [8.988, 5.96, 9.695], [8.03, 4.668, 12.149], [8.76, 9.914, 6.61], [3.258, 1.998, 5.621], [0.096, 10.1, 9.888], [8.868, 0.849, 12.528], [5.946, 2.192, 9.918], [8.929, 4.561, 13.454], [9.452, 9.446, 10.768], [2.073, 2.758, 8.544], [1.376, 7.895, 19.916], [3.362, 9.187, 21.792], [10.005, 5.14, 15.215], [8.621, 7.839, 19.938], [1.609, 8.073, 22.078], [3.035, 10.181, 18.607], [0.144, 10.206, 18.323], [0.031, 6.956, 14.745], [3.028, 2.387, 17.779], [0.024, 4.886, 17.189], [5.198, 2.651, 19.945], [6.064, 6.786, 15.642], [3.536, 1.529, 19.47], [4.278, 6.265, 16.734], [3.605, 7.137, 14.99], [10.36, 0.16, 23.181], [8.609, 4.257, 23.607], [5.108, 4.257, 23.614], [7.151, 7.691, 17.852], [8.611, 1.451, 23.556], [1.612, 9.511, 23.605], [5.422, 7.952, 19.864], [1.272, 5.064, 19.568], [2.865, 4.996, 16.969], [10.359, 9.187, 21.792], [8.608, 9.509, 23.607], [5.109, 6.7, 23.557], [3.361, 5.407, 23.183], [10.357, 1.41, 21.596], [3.362, 0.156, 23.184], [1.607, 6.701, 23.55], [8.63, 2.658, 19.809], [1.606, 1.453, 23.553], [10.271, 1.321, 19.524], [10.369, 6.414, 19.477], [4.978, 9.834, 16.301], [6.86, 0.158, 23.183], [3.362, 3.937, 21.792], [8.608, 2.822, 22.081], [8.582, 0.113, 19.742], [6.856, 3.938, 21.793], [3.361, 1.41, 21.601], [5.11, 9.508, 23.61], [1.66, 3.891, 18.062], [6.854, 6.661, 21.601], [10.309, 7.721, 17.863], [6.857, 9.189, 21.791], [1.611, 2.293, 19.949], [10.359, 6.659, 21.597], [8.608, 8.073, 22.081], [6.858, 5.406, 23.185], [1.661, 8.754, 18.167], [8.551, 5.315, 19.103], [8.738, 9.111, 18.377], [5.568, 5.579, 18.208], [5.003, 9.234, 18.359], [1.612, 4.259, 23.607], [3.361, 6.66, 21.599], [5.113, 1.451, 23.559], [5.184, 0.224, 19.645], [8.611, 6.698, 23.551], [8.794, 3.722, 17.766], [6.773, 6.439, 19.454], [10.361, 3.935, 21.792], [5.11, 8.07, 22.082], [1.611, 2.821, 22.079], [10.361, 5.407, 23.18], [10.455, 0.485, 15.242], [6.886, 1.368, 19.462], [3.546, 7.85, 17.691], [5.109, 2.82, 22.084], [6.858, 1.412, 21.599], [7.123, 2.387, 17.617], [6.941, 10.278, 17.922], [0.179, 9.083, 13.092], [3.558, 0.59, 14.459], [10.288, 8.881, 15.034], [10.209, 2.576, 11.026], [3.429, 9.08, 14.963], [1.296, 4.575, 14.514], [6.697, 4.425, 14.95], [8.247, 5.698, 16.277], [1.197, 10.496, 11.09], [9.431, 1.772, 14.3], [10.438, 2.534, 17.935], [1.67, 9.103, 16.0], [6.368, 0.978, 16.189], [2.023, 6.572, 13.45], [1.915, 1.11, 16.228], [7.748, 0.749, 14.967]]}, "structure_after_r2SCAN": {"cell_angstrom": [10.5, 10.5, 29.0], "elements": "O Si O Si O O O Si O O Si Si O O Si Si O Si O Si O O O O O O Si O O Si Si O Si O O O O O O O O O Si O Si Si Si Si O O O O O O O O Si Si O O O O Si Si O O Si O O O O Si O O Hf O Hf O O O O O O O Hf Hf O Hf O O O O O O O O O O O Hf O Hf O O O Hf Hf O Hf O Hf O O O O Hf O O O O O Hf Hf Hf O Hf O Hf O O O O O Hf Hf O Hf Hf Hf O Hf O Hf O O O O O Zr Na Zr O Na O O Zr O O Zr Na Na O", "tags": "100110101110011100010110001110011100100000011001011110001000101100111110121121111111111222122111222222212111222122212121222111112221211222211122111111111111111111", "positions_angstrom": [[5.543, 2.396, 14.957], [8.084, 5.656, 6.814], [2.458, 1.23, 8.01], [1.874, 3.562, 13.264], [3.768, 5.823, 10.061], [4.621, 7.228, 5.719], [2.515, 3.214, 10.014], [8.967, 0.831, 7.398], [2.785, 8.955, 12.976], [6.081, 8.025, 10.732], [3.326, 4.437, 10.816], [7.81, 8.662, 7.015], [7.625, 8.585, 8.648], [8.466, 7.135, 10.639], [1.479, 9.092, 12.055], [6.616, 9.244, 9.771], [8.011, 5.58, 8.442], [2.859, 3.557, 5.981], [8.404, 7.239, 6.487], [7.682, 7.148, 16.217], [5.014, 1.647, 7.456], [8.659, 8.431, 15.823], [0.668, 2.54, 12.972], [6.356, 9.006, 6.383], [0.539, 3.223, 8.178], [4.599, 8.04, 8.182], [5.809, 2.714, 11.411], [8.975, 4.697, 10.74], [7.034, 5.986, 12.34], [5.016, 5.669, 6.133], [3.93, 6.607, 8.608], [5.265, 1.6, 12.434], [1.24, 7.419, 9.5], [2.256, 4.653, 12.025], [9.648, 1.973, 6.449], [4.716, 5.544, 7.71], [9.231, 3.224, 15.623], [10.43, 6.488, 9.166], [6.643, 5.344, 6.049], [5.637, 10.237, 8.972], [2.336, 6.854, 8.366], [2.965, 3.714, 7.592], [6.07, 1.26, 8.603], [7.174, 3.365, 12.017], [7.291, 7.448, 11.692], [10.417, 3.417, 6.659], [4.815, 8.59, 6.653], [8.415, 10.01, 11.849], [9.85, 0.458, 8.692], [7.211, 10.352, 10.797], [7.822, 8.669, 12.644], [3.312, 2.934, 13.591], [1.551, 7.629, 11.122], [3.967, 4.629, 5.386], [7.546, 1.38, 7.956], [0.984, 8.976, 9.258], [4.467, 1.851, 13.863], [3.644, 0.997, 6.868], [3.87, 9.921, 6.438], [9.304, 4.615, 6.429], [4.73, 3.907, 11.348], [1.226, 3.705, 5.677], [8.99, 5.972, 9.693], [8.077, 4.71, 12.153], [8.76, 9.914, 6.61], [3.258, 1.998, 5.621], [0.105, 10.101, 9.895], [8.934, 0.874, 12.47], [6.001, 2.228, 9.883], [9.013, 4.636, 13.427], [9.456, 9.435, 10.752], [2.073, 2.758, 8.544], [1.632, 7.865, 19.789], [3.636, 9.171, 21.668], [10.188, 5.148, 15.164], [8.889, 7.83, 19.807], [1.884, 8.056, 21.954], [3.3, 10.159, 18.508], [0.428, 10.195, 18.238], [0.308, 6.925, 14.649], [3.284, 2.358, 17.655], [0.238, 4.882, 17.124], [5.468, 2.633, 19.812], [6.285, 6.799, 15.53], [3.803, 1.512, 19.352], [4.513, 6.226, 16.633], [3.838, 7.084, 14.87], [10.635, 0.144, 23.056], [8.883, 4.241, 23.482], [5.382, 4.24, 23.49], [7.379, 7.711, 17.754], [8.886, 1.435, 23.431], [1.886, 9.495, 23.48], [5.679, 7.926, 19.755], [1.527, 5.046, 19.456], [3.093, 4.974, 16.864], [10.634, 9.171, 21.667], [8.883, 9.493, 23.482], [5.384, 6.684, 23.433], [3.636, 5.391, 23.058], [10.631, 1.394, 21.472], [3.636, 0.14, 23.059], [1.881, 6.685, 23.425], [8.899, 2.647, 19.676], [1.88, 1.436, 23.429], [10.546, 1.306, 19.411], [10.632, 6.399, 19.342], [5.218, 9.792, 16.205], [7.134, 0.142, 23.059], [3.637, 3.921, 21.668], [8.882, 2.805, 21.956], [8.85, 0.11, 19.623], [7.13, 3.922, 21.669], [3.636, 1.394, 21.476], [5.385, 9.492, 23.486], [1.897, 3.86, 17.962], [7.129, 6.645, 21.477], [10.567, 7.729, 17.712], [7.132, 9.173, 21.666], [1.877, 2.297, 19.817], [10.634, 6.643, 21.472], [8.883, 8.056, 21.956], [7.133, 5.39, 23.06], [1.939, 8.742, 18.067], [8.797, 5.303, 19.013], [9.0, 9.116, 18.274], [5.846, 5.562, 18.069], [5.274, 9.2, 18.265], [1.887, 4.243, 23.482], [3.635, 6.644, 21.475], [5.388, 1.435, 23.435], [5.448, 0.204, 19.53], [8.886, 6.682, 23.426], [9.032, 3.686, 17.717], [7.032, 6.421, 19.342], [10.635, 3.919, 21.667], [5.384, 8.054, 21.958], [1.886, 2.805, 21.955], [10.635, 5.391, 23.056], [10.626, 0.437, 15.211], [7.136, 1.353, 19.351], [3.808, 7.821, 17.574], [5.383, 2.804, 21.959], [7.133, 1.396, 21.475], [7.343, 2.389, 17.508], [7.192, 10.279, 17.812], [0.201, 9.084, 13.052], [3.762, 0.534, 14.394], [10.528, 8.826, 15.026], [10.048, 2.545, 11.046], [3.671, 9.022, 14.891], [1.444, 4.468, 14.498], [6.921, 4.358, 15.006], [8.462, 5.719, 16.215], [1.22, 10.484, 11.079], [9.599, 1.719, 14.275], [10.691, 2.503, 17.804], [1.929, 9.085, 15.925], [6.525, 0.974, 16.118], [2.25, 6.514, 13.394], [2.112, 1.052, 16.176], [7.909, 0.733, 14.909]]}, "run_times": ["melt and quench of 2 cells with the learned potential PET-MAD, 64 runs (162 atoms): 2,088 to 6,656 s each on 4 vCPUs (AMD EPYC, Intel Xeon).", "r²SCAN relaxation, 127 runs (162 atoms): 109 to 982 s each on 16 vCPUs (AMD EPYC, Intel Xeon).", "HSE06 single point, 4 runs (162 atoms): 477 to 1,001 s each on 16 vCPUs (AMD EPYC, Intel Xeon)."]}